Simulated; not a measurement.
{"formula": "Hf2RuPdBi2", "space_group": "I-42d", "property": "point defect", "of": {"defect": "Sb on Bi's site"}, "method": {"name": "r²SCAN supercell at one k-point, searched from several starting structures in PBEsol, corrected for its size, and set against HSE06's band edges", "program": "VASP 6.6.1, with our DFT code for the band edges and the permittivity, and pydefect 0.10.1 for the correction"}, "notes": ["Charges from +2 to −2 were calculated, in a supercell of 60 atoms whose images lie 12.0 Å apart. There, at one mean-value k-point, away from Γ, VASP relaxed 15 defect structures with PBEsol, and then, with r²SCAN, the best at each charge that the defect held. A relaxation stops, often at its first step in the second functional, once it is predicted to gain under 4 meV more in the first or 8 meV in the second, and that gain is counted. One that runs out of steps may have up to 50 meV left. The size correction (after Kumagai and Oba) uses a static permittivity of 25 to 26 by axis, from our DFT code's perturbation theory with r²SCAN. That functional gives this crystal a direct gap of only 0.34 eV, so the permittivity is a rough one, from a coarse k-mesh that avoids the points of high symmetry.", "An electron that might trap itself beside it wasn't sought. Only the nearest neighbours are listed, so longer bonds may be left out.", "The remaining notes are on the crystal's structure and ground state.", "Without spin–orbit coupling, the gap in r²SCAN of a compound of Pb, Bi or Po can be far wider than the real one, as it is in PbTe and Bi₂Te₃."], "caution": "Some of these results are doubtful; see the notes after them.", "structure": {"cell": {"a": 6.424, "c": 12.797}, "sites": [["Hf", "8d", 0.2403, 0.25, 0.125], ["Ru", "4a", 0, 0, 0], ["Pd", "4b", 0, 0, 0.5], ["Bi", "8d", 0.7517, 0.25, 0.125]], "relaxed_in": "r²SCAN", "starting_structure": "a calculated one from the Open Quantum Materials Database"}, "values": {"host_band_gap_eV": 0.55, "stable_charges": [0], "transition_levels": [], "formation_energy_with_fermi_level_at_valence_band_top_eV": {"0": -0.08}, "formation_energy_with_fermi_level_in_mid_gap_eV": -0.08, "growth_for_these_energies": {"favours_the_defect": "most", "chemical_potentials_from_elements_at_0_K_eV": {"Sb": -0.84, "Bi": 0.0}, "in_equilibrium_with": ["the phases into which the crystal would decompose, in its place", "elemental Bi", "solid Hf₈Bi₉ (structure by analogy)", "solid HfRu from the Materials Project", "solid Hf₃Pd₄Bi₄ from our own calculations", "solid Hf₂RuPdSb₂ from OQMD"]}}, "ground_state": {"method": "r²SCAN", "program": "our DFT code", "energy_above_hull_meV_per_atom": 31, "magnetic_order": "none"}, "notes_on_the_results": {"notes": ["Aligned by the mean electrostatic potential, HSE06's valence-band top lies 0.13 eV below r²SCAN's, and its conduction-band bottom 0.09 eV above r²SCAN's, whose gap is 0.33 eV with the supercell's settings. These values leave out spin–orbit coupling, which widens the ground state's gap by 0.03 eV. Unless it is said below, a deep level stays put while those edges move, so its depth changes by that edge's shift.", "The defect is neutral at every Fermi level, with no level in the gap.", "At a charge of 0, it has 2 Ru at 2.71 Å, 2 Pd at 2.74 Å and 6 Hf at 3.10 to 3.28 Å, where Bi had 2 Ru at 2.77 Å, 2 Pd at 2.78 Å and 6 Hf at 3.14 to 3.29 Å.", "These energies put the crystal 31 meV per atom above its competing phases of other formulas, so it is taken as level with them, which narrows the chemical potentials' range or fixes them.", "When neutral it costs about nothing, so it mixes freely with the host."], "on_the_method": {"known_error": "This sort of defect wasn't checked systematically, but donors' levels deeper than 0.1 eV were 0.4 eV from measured ones on average, and anion vacancies' 0.6 eV; formation energies were 0.5 eV off for Schottky and Frenkel pairs, nearly all in halides, and a like calculation of neutral oxygen vacancies was 0.8 eV off."}}, "run_times": {"this_property": ["Our DFT code, r²SCAN single point (12 atoms, 32 k-points): 10 s on 4 vCPUs (AMD EPYC).", "Our DFT code, HSE06 single point with band energies (12 atoms, 75 k-points, bands at 2 k-points): 2.3 min on 16 vCPUs (AMD EPYC).", "Our DFT code, r²SCAN single point with band energies (12 atoms, 75 k-points, bands at 4 k-points): 17 s on 4 vCPUs (AMD EPYC).", "Our DFT code, r²SCAN DFPT permittivity and Born charges with their ground state (12 atoms, 32 k-points): 19 min on 4 vCPUs (AMD EPYC).", "Our DFT code, r²SCAN DFPT Γ-point phonons with their ground state (12 atoms, 32 k-points): 15 min on 16 vCPUs (AMD EPYC).", "pydefect, finite-size charge corrections, 12 runs: 2 s each on 4 vCPUs, summing to 24 s.", "Its runs, timed or not, include those on the perfect crystal, and any on an element, but not those behind its hull of competing phases."]}}